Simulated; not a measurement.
{"formula": "La6PtAs2S3", "space_group": "C2/m", "property": "orbital make-up of the electronic states", "method": {"name": "r²SCAN+rVV10, with Löwdin's projections of the states", "program": "our DFT code", "known_error": "In our tests on 61 crystals, our DFT code and VASP agreed within 0.05 eV on a centre and 1 point on a share nine times in ten, but another choice of orbitals often changes a share by 10 to 60% of itself, and typically moves a centre by 0.1 eV, or by 0.3 for an early metal's d and 0.7 for a metal's p."}, "notes": ["Our DFT code projects the states on free atoms' orbitals, made orthogonal by Löwdin's method, and our own script averages over energy, so counts and shares are approximate.", "A shell's centre is the mean energy of the middle 80% of its filled states, over all its element's atoms, and its marks are the means around their 10% and 90% points. Its count includes its share of the bonds, so a formally empty shell has one too.", "Energies are from the Fermi level, and states are counted down to −12 eV, or −17 for La 5d, As 4s, As 4p and S 3p. A shell may have gaps between its marks, so its centre is a mean and needn't be a level. Weight in a distant band can pull a mark far out, and the centre too.", "Densities of states are of both spins, and are converged to about 5%, except beside narrow peaks and in dips. Those at the Fermi level are averaged over about 0.1 eV, so beside a steep edge they take in its tail.", "The rest of the states lies in shells that aren't named, such as most elements' outer s, or in no orbital, as between the atoms. Most metals' empty p shells aren't projected on, so their neighbours' counts and shares take in part of that weight.", "The d shell of La is wide enough to take in part of the neighbours' states, so its weight in the filled states and at the Fermi level can be too high.", "The f shell of La is empty in the free atom, so its count is mixed in from other states, and its weight in the filled states and at the Fermi level depends much on the projection.", "These states are calculated without spin–orbit coupling, which would split Pt 5d."], "caution": "The crystal's structure or ground state is in some doubt; see the notes after the results.", "structure": {"cell": {"a": 18.528, "b": 4.225, "c": 8.532, "beta": 102.96}, "sites": [["La", "4i", 0.1672, 0, 0.0831], ["La", "4i", 0.1663, 0, 0.5849], ["La", "4i", 0.4991, 0, 0.2469], ["Pt", "2a", 0, 0, 0], ["As", "4i", 0.3337, 0, 0.666], ["S", "2c", 0, 0, 0.5], ["S", "4i", 0.3316, 0, 0.1655]], "relaxed_in": "r²SCAN+rVV10", "starting_structure": "a calculated one from the Alexandria database"}, "values": {"filled_shells": {"La 5d": {"electrons_per_atom": 2.0, "centre_eV": null, "lower_mark_eV": null, "upper_mark_eV": -0.3}, "La 4f": {"electrons_per_atom": 0.2, "centre_eV": -2.58, "lower_mark_eV": -4.5, "upper_mark_eV": -0.2}, "Pt 5d": {"electrons_per_atom": 8.9, "centre_eV": -3.56, "lower_mark_eV": -4.1, "upper_mark_eV": -3.1}, "As 4s": {"electrons_per_atom": 1.4, "centre_eV": -10.4, "lower_mark_eV": -10.5, "upper_mark_eV": -10.3}, "As 4p": {"electrons_per_atom": 3.7, "centre_eV": -2.41, "lower_mark_eV": -3.2, "upper_mark_eV": -2.0}, "S 3p": {"electrons_per_atom": 4.6, "centre_eV": -4.36, "lower_mark_eV": -4.9, "upper_mark_eV": -3.2}}, "states_at_the_fermi_level_per_eV_per_atom": 0.58, "mean_states_per_eV_per_atom_in_ranges_from_the_fermi_level": {"−1.5 to 0 eV": 0.22, "−0.3 to 0 eV": 0.51, "0 to 0.3 eV": 0.56, "0 to 1.5 eV": 0.74}, "shares_at_the_fermi_level_percent": {"La 5d": 73, "La 4f": 8, "S 3p": 3, "As 4p": 3, "Pt 5d": 1, "the rest": 12}, "states_at_the_fermi_level_per_eV_per_atom_of_its_element": {"La 5d": 0.85, "La 4f": 0.096, "Pt 5d": 0.1, "As 4s": 0.001, "As 4p": 0.09, "S 3p": 0.062}}, "ground_state": {"method": "r²SCAN+rVV10", "program": "our DFT code", "energy_above_hull_meV_per_atom": 50, "magnetic_order": "ferromagnetic", "kind_of_order_is_decided_in_this_method": false}, "notes_on_the_results": {"notes": ["Part of La 5d lies far down, among the s bands, which pull its lower mark down to −7.9 eV, and can pull its centre too, which comes out at −2.93 eV, so neither is given as a value.", "Within 1.5 eV of the Fermi level the density of states, per eV and atom and averaged over about 0.1 eV, is highest (1.14) at the upper end of that range. Unaveraged, it is under 0.002, as in a gap or a very light band, from about −1.67 to −0.92 eV.", "The remaining notes are on the crystal's structure and ground state.", "The magnetic order is undecided, since a rougher run with opposed spins, which are slight within the atomic spheres, ended near or below parallel spins and wasn't followed up. DFT often gives a metal weak moments that the real one lacks, so this one's may not be real."]}, "run_times": {"this_property": ["Our DFT code, r²SCAN+rVV10 single point with density of states, 2 runs (12 atoms, 2,048-point k-mesh for the density of states, spin-polarised): 4.3 min (405 k-points) and 6.7 min (1,183 k-points) on 16 vCPUs (AMD EPYC)."]}}